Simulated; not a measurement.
{"formula": "I", "space_group": "Immm", "property": "electric field gradients and quadrupole couplings", "method": {"name": "r²SCAN+rVV10", "program": "dft", "known_error": "In our tests on 74 crystals, 83 quadrupole couplings of various elements lay typically 10% from the measured ones, and within 25% four times in five, though small ones can be far off."}, "notes": ["The gradients are for atoms at rest. Vzz is the tensor's principal value of largest size. A coupling is the size of eQVzz/h, for the isotope's tabulated quadrupole moment Q (Stone, IAEA, INDC(NDS)-0833, 2021).", "Spin–orbit coupling is left out, which can move the gradients at and beside I. In our tests it moved some heavy elements' by next to nothing, and Bi's in Bi₂Se₃ by over half."], "structure": {"cell": {"a": 2.941, "b": 3.754, "c": 7.285}, "sites": [["I", "2a", 0, 0, 0]], "relaxed_in": "r²SCAN+rVV10", "starting_structure": "a calculated one from the Materials Project"}, "values": {"sites": {"I": {"Vzz_1e21_V_per_m2": 97.1, "asymmetry": 0.62, "Vzz_axis": "along a (towards a neighbouring I)", "isotope": "127I", "quadrupole_coupling_size_MHz": 1615, "highest_NQR_line_MHz": 455}}}, "ground_state": {"method": "r²SCAN+rVV10", "program": "dft", "energy_above_hull_meV_per_atom": 88, "magnetic_order": "none"}, "notes_on_the_results": {"notes": ["By Löwdin's projections, I's p orbital along the axis of Vzz holds 1.23 electrons, and the two across it 1.88 each on average. These counts move charge from anions to cations, so they compare only between sites with like neighbours, and to about 0.03 electron. In our tests such counts followed large changes of a gradient, but not always those of about 10%.", "The remaining notes are on the crystal's structure and ground state.", "Another structure of this formula, in space group Cmce, made of separate I₂ molecules, lies 87 meV per atom below the crystal."]}, "run_times": {"this_property": ["r²SCAN+rVV10 single point with electric field gradients (1 atom, 25,920 k-points): 13 s on 16 vCPUs (AMD EPYC).", "r²SCAN+rVV10 single point with electric field gradients (1 atom, 10,240 k-points): 15 s on 4 vCPUs (AMD EPYC).", "r²SCAN+rVV10 single point (1 atom, 5,488 k-points): 13 s on 4 vCPUs (AMD EPYC).", "Together these used 5.3 vCPU-minutes."]}}